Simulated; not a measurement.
{"formula": "Ca2AgAu2", "space_group": "P4/mbm", "property": "relaxed structure and formation energy", "method": {"name": "r²SCAN", "program": "dft", "known_error": "On alloys and other crystals with few anions or none in our tests, it missed measured formation enthalpies by 0.05 eV per atom and volumes by 1.5% on average. Its competing phases and elements may have used any of our builds. Put on one zero, their energies agreed within 0.13 meV per atom in nine of ten, but about one magnetic run in fifty ended in another state."}, "notes": ["A learned potential took the relaxation's first steps, and DFT finished it. No distortion of lower symmetry was looked for, except any that an order of spins or orbitals brings, so the crystal may be unstable against one.", "The values with spin–orbit coupling rest on a further run, with no atom moved. All the others leave it out.", "The hull is built from a list of measured and predicted phases of these elements, in the same method. Most of those were relaxed by a learned potential and then loosely by DFT, which in a few left the potential's cell as it was.", "In our tests the cohesive energies of 22 transition metals missed by 0.4 eV per atom on average, and a compound carries its elements' errors in proportion.", "The states at the Fermi level are averaged over about 0.1 eV.", "The formation energy is relative to fcc Ca, fcc Ag and fcc Au."], "values": {"formation_energy_eV_per_atom": -0.667, "energy_above_hull_meV_per_atom": 22, "cohesive_energy_eV_per_atom": 3.44, "band_gap_eV": 0.0, "states_at_fermi_level_per_eV_per_atom": 0.32, "unenhanced_sommerfeld_coefficient_mJ_per_K2_per_mol_of_atoms": 0.76, "density_g_per_cm3": 8.18, "volume_Å3_per_atom": 23.64, "magnetic_order": "none", "formation_energy_with_spin_orbit_eV_per_atom": -0.666, "band_gap_with_spin_orbit_eV": 0.0, "states_at_fermi_level_with_spin_orbit_per_eV_per_atom": 0.33, "dimensions_of_bonding": 3, "is_polar": false, "nearest_neighbours_Å": {"Au–Au": 2.83, "Ca–Au": 2.94, "Ag–Au": 3.03}, "neighbours": {"Ca": "6 Au (2 at 2.94 and 4 at 3.08 Å) and 4 Ag at 3.48 Å", "Ag": "4 Au at 3.03 Å and 8 Ca at 3.48 Å", "Au": "1 Au at 2.83 Å, 6 Ca (2 at 2.94 and 4 at 3.08 Å) and 2 Ag at 3.03 Å"}, "shortest_distances_of_other_pairs_Å": {"Ca–Ca": 3.76, "Ag–Ag": 3.97}, "lowest_mixture_of_other_formulas": [{"formula": "CaAgAu", "space_group": "Pnma", "share_of_atoms": 0.6, "formation_energy_eV_per_atom": -0.579, "structure_is_by_analogy": true}, {"formula": "CaAu", "space_group": "P2_1/m", "share_of_atoms": 0.4, "formation_energy_eV_per_atom": -0.853, "structure_is_by_analogy": true}], "energy_above_that_mixture_meV_per_atom": 22}, "structure": {"cell": {"a": 7.718, "c": 3.968}, "sites": [["Ca", "4g", 0.1721, 0.6721, 0], ["Ag", "2b", 0, 0, 0.5], ["Au", "4h", 0.3705, 0.8705, 0.5]], "relaxed_in": "r²SCAN", "before_relaxation": {"source": "a calculated one from the Alexandria database", "space_group": "P4/mbm", "cell": {"a": 7.746, "c": 4.042}, "sites": [["Ca", "4g", 0.1718, 0.6718, 0], ["Ag", "2b", 0, 0, 0.5], ["Au", "4h", 0.3698, 0.8698, 0.5]]}}, "notes_on_the_results": {"notes": ["Another structure of this formula, one from OQMD in space group Immm, lies 1 meV per atom above the crystal, which counts as a tie, and has nearly the same volume.", "No lower state came from starting with parallel spins."]}, "run_times": {"relaxation_and_ground_state": ["The learned potential PET-MAD, first guess at the structure, which DFT may not use (10 atoms): 13 s on 4 vCPUs (AMD EPYC).", "r²SCAN single point, 5 runs (10 atoms): from 10 s (54 k-points, spin-polarised) to 26 s (400 k-points) on 4 vCPUs (Intel Xeon), summing to 78 s.", "r²SCAN relaxation, 2 runs (10 atoms, 4 steps): 8 s (400 k-points) and 10 s (160 k-points) on 16 vCPUs.", "r²SCAN single point with band energies (10 atoms, 180 k-points, bands at 118 k-points): 9 s on 16 vCPUs (AMD EPYC).", "r²SCAN single point with density of states (10 atoms, 108 k-points, 864-point k-mesh for the density of states): 18 s on 4 vCPUs (Intel Xeon).", "r²SCAN+SOC single point with density of states (10 atoms, 108 k-points, 864-point k-mesh for the density of states): 24 s on 16 vCPUs (Intel Xeon).", "Together these used 21 vCPU-minutes."]}}